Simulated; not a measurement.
{"formula": "LiAlTe2", "space_group": "I-42d", "property": "lattice thermal conductivity", "of": {"temperature_K": 300}, "method": {"name": "the phonons' Boltzmann equation with three-phonon, four-phonon and isotope scattering, and wave-like tunnelling between branches, on forces from r²SCAN+rVV10", "program": "The DFT code, phono3py 4.13 and FourPhonon 1.3, with our own scripts for the force constants", "known_error": "In our test of r²SCAN near 300 K on 44 crystals that are bonded in three dimensions, it lay typically 13% above single crystals' measured values and 50% above polycrystals', and one in ten was off by a factor of 2."}, "notes": ["The conductivity is a mean over directions, for the perfect lattice as it is at 0 K, whether or not that survives to this temperature.", "The force constants were fitted to the forces in 140 randomly displaced supercells, with Born charges found by perturbation theory with r²SCAN.", "The strongest bonds set the cubic forces' share, which says little of a loosely held atom.", "The carriers' medians are weighted by the heat that each mode carries, and that of the free path needn't be the product of the other two. These medians follow whichever modes still carry the heat, so more scattering can raise them.", "Branches are counted from the lowest at each wavevector.", "The phonons' mesh has 1,210 wavevectors, and a listed mode's share of the heat is that of all its equivalent wavevectors together. The modes nearest Γ also stand for the longer waves that the mesh misses, so their shares, and those of the lowest frequencies, depend on the mesh. The four-phonon rates are sampled at random, so the lifetime and share of a mode that is scattered mostly that way can be far off.", "Tunnelling between branches is in the conductivity, and is left out of the shares of the heat and of the medians.", "The grains' walls are taken to scatter every phonon. The values by axis within one grain include tunnelling.", "Wavevectors q are in the reciprocal axes of the conventional cell.", "The values leave out spin–orbit coupling.", "The remaining notes are on the crystal's structure and ground state.", "The gap in r²SCAN+rVV10 is typically 20 to 30% too narrow, by our tests.", "With spin–orbit coupling a gap in r²SCAN+rVV10 is usually too narrow, so it needn't be nearer the real one than the gap without."], "values": {"conductivity_W_per_m_K": 6.3, "conductivity_by_axis_W_per_m_K": {"a": 5.6, "b": 5.6, "c": 7.6}, "isotopically_pure_conductivity_W_per_m_K": 6.6, "conductivity_in_100_nm_grains_W_per_m_K": 3.3, "conductivity_by_axis_within_one_100_nm_grain_W_per_m_K": {"a": 3.1, "b": 3.1, "c": 3.9}, "frequency_below_which_heat_is_carried_in_100_nm_grains_cm-1": {"50%": 50, "90%": 88}, "percent_of_heat_by_the_lowest_three_branches_in_100_nm_grains": 51, "lattice_thermal_diffusivity_mm2_per_s": 4.9, "isochoric_heat_capacity_MJ_per_m3_K": 1.27, "heat_carriers": {"median_free_path_nm": 79, "median_speed_km_per_s": 1.6, "median_lifetime_ps": 46, "percent_of_heat_capacity_that_carries_half_the_heat": 1.6}, "frequency_below_which_heat_is_carried_cm-1": {"50%": 33, "90%": 80}, "percent_of_heat_by_frequency_cm-1": {"0 to 10": 2, "10 to 20": 23, "20 to 30": 17, "30 to 40": 19, "40 to 50": 7, "50 to 60": 5, "60 to 70": 8, "70 to 80": 9, "80 to 90": 4, "90 to 100": 3, "over 100": 2}, "percent_of_heat_by_branch": {"1": 26, "2": 29, "3": 14, "4": 3, "5": 6, "6": 4, "7 to 24": 18}, "modes_that_carry_the_most_heat": [{"branch": 2, "at": "q = (1/11, 0, 0)", "equivalent_wavevectors": 4, "frequency_cm-1": 11, "speed_km_per_s": 2.2, "lifetime_ps": 460, "percent_of_heat": 3.6}, {"branch": 2, "at": "q = (1/11, 0, 1/5)", "equivalent_wavevectors": 8, "frequency_cm-1": 16, "speed_km_per_s": 2.1, "lifetime_ps": 190, "percent_of_heat": 2.7}, {"branch": 3, "at": "q = (1/11, 0, 1/5)", "equivalent_wavevectors": 8, "frequency_cm-1": 27, "speed_km_per_s": 3.5, "lifetime_ps": 65, "percent_of_heat": 2.5}, {"branch": 1, "at": "q = (1/11, 0, 0)", "equivalent_wavevectors": 4, "frequency_cm-1": 8, "speed_km_per_s": 1.7, "lifetime_ps": 530, "percent_of_heat": 2.5}, {"branch": 3, "at": "q = (1/11, 0, 0)", "equivalent_wavevectors": 4, "frequency_cm-1": 16, "speed_km_per_s": 3.3, "lifetime_ps": 120, "percent_of_heat": 2.1}, {"branch": 2, "at": "q = (1/11, 1/11, 0)", "equivalent_wavevectors": 4, "frequency_cm-1": 16, "speed_km_per_s": 2.3, "lifetime_ps": 230, "percent_of_heat": 1.7}, {"branch": 2, "at": "q = (0, 0, 1/5)", "equivalent_wavevectors": 2, "frequency_cm-1": 13, "speed_km_per_s": 2.2, "lifetime_ps": 350, "percent_of_heat": 1.7}, {"branch": 1, "at": "q = (0, 0, 1/5)", "equivalent_wavevectors": 2, "frequency_cm-1": 13, "speed_km_per_s": 2.2, "lifetime_ps": 350, "percent_of_heat": 1.7}], "heat_capacity_weighted_anharmonic_linewidth_percent_of_frequency": 1.0, "cubic_forces_at_classical_thermal_displacements_percent_of_harmonic": 21, "four_phonon_percent_of_heat_carrying_phonons_scattering": 15, "tunnelling_percent_of_conductivity": 2}, "structure": {"cell": {"a": 6.35, "c": 11.766}, "sites": [["Li", "4a", 0, 0, 0], ["Al", "4b", 0, 0, 0.5], ["Te", "8d", 0.2669, 0.25, 0.125]], "relaxed_in": "r²SCAN+rVV10", "starting_structure": "a measured one from the Crystallography Open Database"}, "ground_state": {"method": "r²SCAN+rVV10", "program": "dft", "energy_above_hull_meV_per_atom": 0, "magnetic_order": "none"}, "notes_on_the_results": {"notes": ["The conductivity would be 19% higher without four-phonon scattering, and 1% lower in the relaxation-time approximation.", "Our own correction for the longest sound waves, which phono3py's mesh samples poorly, gives 10% of the conductivity.", "By the fitted force constants, the lowest optical mode at Γ is 53 cm⁻¹, with 94% of its kinetic energy on Te; and the lowest mode of the waves that double the cell, at q = (1/2, 0, 1/2), is 35 cm⁻¹, with 89% of its kinetic energy on Te. Under 40 cm⁻¹ the fit can be off by tens of cm⁻¹, and can hide a weak instability. A mode can be low because its atoms are heavy, so these shares needn't show which atom is held most loosely.", "A separate calculation of its harmonic spectrum, by frozen waves, found no imaginary mode at its own wavevectors."]}, "run_times": {"this_property": ["Drawing of randomly displaced supercells: 1 s on 4 vCPUs (AMD EPYC).", "r²SCAN+rVV10 single point, 128 runs: from 6 s (24 atoms, 12 k-points) to 29 s (32 atoms, 12 k-points) on 16 vCPUs (AMD EPYC), summing to 24 min.", "r²SCAN+rVV10 single point, 16 runs (24 atoms, 9 k-points): 17 to 22 s each on 4 vCPUs (AMD EPYC), summing to 5.2 min.", "r²SCAN DFPT permittivity and Born charges with their ground state (8 atoms, 75 k-points, further k-points of its own for the field's response): 39 s on 4 vCPUs (Intel Xeon Platinum 8488C).", "phono3py and FourPhonon, phonon Boltzmann transport with three-phonon scattering and randomly sampled four-phonon processes, after a fit of force constants to given forces (8 atoms, 1,210 three-phonon q-points): 4.0 min on 16 vCPUs (AMD EPYC).", "Together these used 7.9 vCPU-hours."]}}